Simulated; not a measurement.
{"formula": "WMoS4", "space_group": "Cmm2", "property": "infrared spectrum", "method": {"name": "r²SCAN+rVV10, from the harmonic vibrations at Γ and the Born charges, with the response to a field in r²SCAN", "program": "dft", "known_error": "In our tests of r²SCAN on 200 measured infrared and Raman lines of 41 crystals, half of the frequencies were within 1.6% and nine in ten within 7%, soft ones worst, but no intensity was compared with a measurement."}, "notes": ["By symmetry, the optical modes are 2A2, seen in Raman spectra alone; and 5A1 + 3B1 + 5B2, seen in both Raman and infrared spectra.", "Only a few kinds of bond are examined in naming a mode's motion, so it may also stretch others.", "The lines are at their harmonic, transverse frequencies. Stability away from Γ wasn't calculated. Intensities are areas, averaged over directions and for a mole of the formula as it's written. A relative one has the largest as 100, and is null where symmetry forbids the line. Brackets give the direction of the field that is absorbed. Only the main shares of the kinetic energy are given.", "The values leave out spin–orbit coupling."], "caution": "Some of these results are doubtful; see the notes after them.", "values": {"infrared_active_lines": 13, "strongest_line_cm-1": 380, "its_intensity_km_per_mol": 20.8, "total_intensity_km_per_mol": 57.4, "highest_polar_longitudinal_frequency_cm-1": 459, "lines": [{"frequency_cm-1": 146, "symmetry": "B1 (∥ a)", "relative_intensity": 1, "raman_active": true, "kinetic_energy": "Mo 35%, S 34%, W 31%"}, {"frequency_cm-1": 158, "symmetry": "B2 (∥ b)", "relative_intensity": 0, "raman_active": true, "kinetic_energy": "Mo 39%, W 33%, S 28%"}, {"frequency_cm-1": 207, "symmetry": "A1 (∥ c)", "relative_intensity": 15, "raman_active": true, "kinetic_energy": "Mo 42%, W 40%, S 18%"}, {"frequency_cm-1": 289, "symmetry": "B2 (∥ b)", "relative_intensity": 0, "raman_active": true, "kinetic_energy": "S 100%"}, {"frequency_cm-1": 294, "symmetry": "A2", "relative_intensity": null, "raman_active": true, "kinetic_energy": "S 100%"}, {"frequency_cm-1": 321, "symmetry": "A2", "relative_intensity": null, "raman_active": true, "kinetic_energy": "S 100%"}, {"frequency_cm-1": 336, "symmetry": "B2 (∥ b)", "relative_intensity": 0, "raman_active": true, "kinetic_energy": "S 98%", "motion": "stretches W–S"}, {"frequency_cm-1": 344, "symmetry": "B1 (∥ a)", "relative_intensity": 4, "raman_active": true, "kinetic_energy": "S 75%, W 23%", "motion": "stretches W–S"}, {"frequency_cm-1": 369, "symmetry": "A1 (∥ c)", "relative_intensity": 0, "raman_active": true, "kinetic_energy": "S 97%", "motion": "stretches Mo–S"}, {"frequency_cm-1": 373, "symmetry": "A1 (∥ c)", "relative_intensity": 96, "raman_active": true, "kinetic_energy": "S 70%, Mo 18%", "motion": "stretches W–S"}, {"frequency_cm-1": 377, "symmetry": "B2 (∥ b)", "relative_intensity": 0, "raman_active": true, "kinetic_energy": "S 79%", "motion": "stretches W–S"}, {"frequency_cm-1": 380, "symmetry": "B1 (∥ a)", "relative_intensity": 100, "raman_active": true, "kinetic_energy": "S 59%, Mo 39%", "motion": "stretches Mo–S"}, {"frequency_cm-1": 413, "symmetry": "A1 (∥ c)", "relative_intensity": 22, "raman_active": true, "kinetic_energy": "S 84%", "motion": "stretches Mo–S"}, {"frequency_cm-1": 422, "symmetry": "A1 (∥ c)", "relative_intensity": 0, "raman_active": true, "kinetic_energy": "S 99%", "motion": "stretches W–S"}, {"frequency_cm-1": 458, "symmetry": "B2 (∥ b)", "relative_intensity": 35, "raman_active": true, "kinetic_energy": "S 64%, Mo 29%", "motion": "stretches Mo–S"}]}, "structure": {"cell": {"a": 3.179, "b": 12.644, "c": 5.488}, "sites": [["W", "2a", 0, 0, 0], ["Mo", "2b", 0, 0.5, 0.4978], ["S", "4e", 0, 0.1233, 0.3318], ["S", "4e", 0, 0.3769, 0.833]], "relaxed_in": "r²SCAN+rVV10", "starting_structure": "a calculated one from the Open Quantum Materials Database"}, "ground_state": {"method": "r²SCAN+rVV10", "program": "dft", "energy_above_hull_meV_per_atom": 3, "magnetic_order": "none"}, "notes_on_the_results": {"notes": ["The second strongest line, at 373 cm⁻¹, is 96% as strong as the strongest, so a small error could make them change places.", "The Born charges, as means over directions and each element's atoms, are −0.16 for W, −0.91 for Mo and 0.27 for S. A line's dipole needn't follow from the mean Born charges, since their principal values run from −1.20 to −0.56 for Mo.", "In this method a strain lowers the structure's energy, so it is mechanically unstable, and these values are for it undistorted.", "The remaining notes are on the crystal's structure and ground state.", "At its size, the gap in r²SCAN+rVV10 is typically 20 to 40% too narrow, by our tests, and can be under half the real one."]}, "run_times": {"this_property": ["r²SCAN+rVV10 finite-difference Γ-point phonons with their ground state (6 atoms, 160 k-points): 29 s on 16 vCPUs (AMD EPYC).", "r²SCAN DFPT permittivity and Born charges with their ground state (6 atoms, 160 k-points, further k-points of its own for the field's response): 11 s on 16 vCPUs (AMD EPYC).", "Together these used 11 vCPU-minutes."]}}